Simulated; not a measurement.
{"formula": "LaSc3(BO3)4", "space_group": "C2/c", "property": "band gap under pressure", "method": {"name": "r²SCAN, from cells of slightly less and more volume with the shape and atoms relaxed, at 0 K", "program": "dft", "known_error": "In our tests of r²SCAN on nine mostly stiff crystals without moments, the gap's dE/d ln V was on average 1.0 eV from the measured one and its dE/dP 7 meV per GPa, though a soft crystal's error per GPa can be many times that."}, "notes": ["The remaining notes are on the crystal's structure and ground state.", "The gap in r²SCAN is typically 20 to 30% too narrow, by our tests."], "caution": "Some of these results are doubtful; see the notes after them.", "structure": {"cell": {"a": 7.732, "b": 9.886, "c": 12.071, "beta": 105.33}, "sites": [["La", "4e", 0, 0.0372, 0.25], ["Sc", "4e", 0, 0.575, 0.25], ["Sc", "8f", 0.0487, 0.2509, 0.5258], ["B", "8f", 0.2014, 0.3056, 0.2258], ["B", "8f", 0.246, 0.025, 0.0002], ["O", "8f", 0.0684, 0.24, 0.1468], ["O", "8f", 0.0994, 0.0922, 0.9334], ["O", "8f", 0.11, 0.4062, 0.9313], ["O", "8f", 0.1634, 0.2716, 0.7061], ["O", "8f", 0.2025, 0.4428, 0.2417], ["O", "8f", 0.245, 0.1145, 0.4934]], "relaxed_in": "r²SCAN", "starting_structure": "a measured one from the Crystallography Open Database"}, "values": {"gap_slope_with_pressure_meV_per_GPa": null, "gap_slope_with_log_volume_eV": null, "least_direct_gap_slope_with_log_volume_eV": -5.49, "hydrostatic_bulk_modulus_GPa": 145}, "ground_state": {"method": "r²SCAN", "program": "dft", "energy_above_hull_meV_per_atom": 0, "band_gap_eV": 4.99, "magnetic_order": "none"}, "notes_on_the_results": {"notes": ["With 2% less and more volume (steps of 0.02 in ln V), and the shape and atoms relaxed, the pressure changes by +2.97 and −2.85 GPa, which is a bulk modulus of 145 GPa. Each 1% of volume changes a by 0.54%, b by 0.08% and c by 0.46%, and the angles too.", "The r²SCAN gap changes by +96 meV when squeezed and by −118 meV when stretched. Those make no single slope, as the bottom of the conduction bands moves to another k-point when squeezed. The squeezed side alone gives a dE/d ln V of −4.81 eV and the stretched side −5.92, and neither counts as a result.", "The least direct gap changes by +107 meV when squeezed and by −113 meV when stretched, so its dE/d ln V is −5.49 eV and its dE/dP is 37.7 meV per GPa."]}, "run_times": {"this_property": ["r²SCAN relaxation in a fixed cell, 9 runs (40 atoms, 96 k-points): from 33 s (4 steps) to 52 s (5 steps) on 16 vCPUs (AMD EPYC), summing to 6.3 min.", "r²SCAN single point with band energies, 3 runs (40 atoms, 24 k-points, bands at 52 k-points): 17 to 21 s each on 16 vCPUs (AMD EPYC), summing to 57 s.", "Together these used 1.9 vCPU-hours."]}}